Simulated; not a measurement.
{"formula": "BiCoIrO6", "space_group": "P4_2nm", "property": "lattice thermal conductivity", "of": {"temperature_K": 600}, "method": {"name": "the phonons' Boltzmann equation with three-phonon, four-phonon and isotope scattering but none by spins, and wave-like tunnelling between branches, on forces from r²SCAN+U", "program": "The DFT code, phono3py 4.13 and FourPhonon 1.3, with our own scripts for the force constants", "known_error": "In our test of r²SCAN near 300 K on 44 crystals that are bonded in three dimensions, it lay typically 13% above single crystals' measured values and 50% above polycrystals', and one in ten was off by a factor of 2. None of those was a metal or a magnet, or held hydrogen."}, "notes": ["Co and Ir are ordered here on sites with like surroundings, over which a real sample may mix them at random. The conductivity is the ordered model's. Scattering by disorder is left out, so the disordered alloy's may be several times lower, above all where it mixes unlike masses.", "The conductivity is a mean over directions, for the perfect lattice as it is at 0 K, whether or not that survives to this temperature.", "The force constants were fitted to the forces in 40 randomly displaced supercells, without the long-range forces of Born charges, for which the crystal's gap in r²SCAN+U is too narrow.", "The forces are those of the antiferromagnetic state that was calculated, at 0 K. Heat that the spins carry is left out, and so is their scattering of phonons. That scattering would lower the lattice's part, above all where the spins are disordered. In our test at 300 K, MnF₂, MnO and MnTe, and NiO and Fe₂O₃ with a U, came out at 0.7 to 1.4 times their measured conductivities, but Cr₂O₃ at 3.4 times.", "The strongest bonds set the cubic forces' share, which says little of a loosely held atom.", "The carriers' medians are weighted by the heat that each mode carries, and that of the free path needn't be the product of the other two. These medians follow whichever modes still carry the heat, so more scattering can raise them.", "Branches are counted from the lowest at each wavevector.", "The phonons' mesh has 405 wavevectors, and a listed mode's share of the heat is that of all its equivalent wavevectors together. The modes nearest Γ also stand for the longer waves that the mesh misses, so their shares, and those of the lowest frequencies, depend on the mesh.", "Tunnelling between branches is in the conductivity, and is left out of the shares of the heat and of the medians.", "The heat capacity and the diffusivity too are the vibrations' alone.", "Wavevectors q are in the reciprocal axes of the conventional cell.", "The vibrations are calculated without spin–orbit coupling, which can shift them with such heavy atoms.", "The remaining notes are on the crystal's structure and ground state.", "The magnetic orders were compared without spin–orbit coupling, which is strong on Ir, and can change which is lowest.", "r²SCAN+U can choose the wrong magnetic order, or give one to a crystal that really has none."], "caution": "The crystal's structure or ground state is in some doubt; see the notes after the results.", "values": {"conductivity_W_per_m_K": 4.8, "conductivity_by_axis_W_per_m_K": {"a": 4.7, "b": 4.7, "c": 5.1}, "isotopically_pure_conductivity_W_per_m_K": 4.8, "conductivity_in_100_nm_grains_W_per_m_K": 3.5, "conductivity_by_axis_within_one_100_nm_grain_W_per_m_K": {"a": 3.6, "b": 3.6, "c": 3.3}, "frequency_below_which_heat_is_carried_in_100_nm_grains_cm-1": {"50%": 72, "90%": 167}, "percent_of_heat_by_the_lowest_three_branches_in_100_nm_grains": 61, "lattice_thermal_diffusivity_mm2_per_s": 1.5, "isochoric_heat_capacity_MJ_per_m3_K": 3.27, "heat_carriers": {"median_free_path_nm": 27, "median_speed_km_per_s": 2.8, "median_lifetime_ps": 8.7, "percent_of_heat_capacity_that_carries_half_the_heat": 0.77}, "frequency_below_which_heat_is_carried_cm-1": {"50%": 60, "90%": 132}, "percent_of_heat_by_frequency_cm-1": {"0 to 40": 24, "40 to 60": 26, "60 to 80": 17, "80 to 100": 12, "100 to 120": 8, "120 to 140": 5, "140 to 160": 1, "160 to 180": 2, "180 to 200": 1, "over 200": 4}, "percent_of_heat_by_branch": {"1": 28, "2": 20, "3": 21, "4": 5, "5": 11, "6": 2, "7 to 54": 13}, "modes_that_carry_the_most_heat": [{"branch": 3, "at": "q = (1/9, 0, 1/5)", "equivalent_wavevectors": 8, "frequency_cm-1": 58, "speed_km_per_s": 5.4, "lifetime_ps": 15, "percent_of_heat": 6.0}, {"branch": 3, "at": "q = (0, 0, 1/5)", "equivalent_wavevectors": 2, "frequency_cm-1": 45, "speed_km_per_s": 6.3, "lifetime_ps": 30, "percent_of_heat": 4.2}, {"branch": 1, "at": "q = (1/9, 0, 0)", "equivalent_wavevectors": 4, "frequency_cm-1": 23, "speed_km_per_s": 2.9, "lifetime_ps": 56, "percent_of_heat": 4.0}, {"branch": 3, "at": "q = (1/9, 0, 0)", "equivalent_wavevectors": 4, "frequency_cm-1": 37, "speed_km_per_s": 4.6, "lifetime_ps": 17, "percent_of_heat": 3.0}, {"branch": 1, "at": "q = (1/9, 0, 1/5)", "equivalent_wavevectors": 8, "frequency_cm-1": 30, "speed_km_per_s": 2.8, "lifetime_ps": 26, "percent_of_heat": 2.7}, {"branch": 5, "at": "q = (1/9, 0, 2/5)", "equivalent_wavevectors": 8, "frequency_cm-1": 93, "speed_km_per_s": 5.2, "lifetime_ps": 8.8, "percent_of_heat": 2.5}, {"branch": 2, "at": "q = (1/9, 0, 1/5)", "equivalent_wavevectors": 8, "frequency_cm-1": 38, "speed_km_per_s": 3.6, "lifetime_ps": 13, "percent_of_heat": 2.3}, {"branch": 2, "at": "q = (1/9, 0, 0)", "equivalent_wavevectors": 4, "frequency_cm-1": 32, "speed_km_per_s": 4.0, "lifetime_ps": 16, "percent_of_heat": 2.1}], "heat_capacity_weighted_anharmonic_linewidth_percent_of_frequency": 3.1, "cubic_forces_at_classical_thermal_displacements_percent_of_harmonic": 20, "four_phonon_percent_of_heat_carrying_phonons_scattering": 9, "tunnelling_percent_of_conductivity": 7}, "structure": {"cell": {"a": 4.684, "c": 9.66}, "sites": [["Bi", "2a", 0, 0, 0], ["Co", "2a", 0, 0, 0.3309], ["Ir", "2a", 0, 0, 0.6679], ["O", "4c", 0.1796, 0.1796, 0.5051], ["O", "4c", 0.1938, 0.1938, 0.8187], ["O", "4c", 0.2091, 0.2091, 0.1714]], "relaxed_in": "r²SCAN+U (U = 2.3 eV on Co)", "starting_structure": "a calculated one from the Alexandria database"}, "ground_state": {"method": "r²SCAN+U", "program": "dft", "energy_above_hull_meV_per_atom": 23, "magnetic_order": "antiferromagnetic"}, "notes_on_the_results": {"notes": ["The conductivity would be 9% higher without four-phonon scattering, and unchanged in the relaxation-time approximation.", "Our own correction for the longest sound waves, which phono3py's mesh samples poorly, gives 13% of the conductivity.", "The grains' walls are taken to scatter every phonon. The conductivity in grains includes 0.34 W/(m K) of tunnelling, which was calculated again with the walls' scattering added to the modes' widths. The values by axis within one grain include tunnelling.", "Tunnelling isn't calculated again for the mean values without four-phonon scattering and with one isotope of each element, but is held at 0.34 W/(m K).", "By the fitted force constants, the lowest optical mode at Γ is 71 cm⁻¹, moving the atoms mostly perpendicular to c, with 76% of its kinetic energy on Bi and 14% on Ir; and the lowest mode of the waves that double the cell, at Z, is 45 cm⁻¹, moving the atoms mostly perpendicular to c, with 51% of its kinetic energy on Bi, 29% on Ir and 12% on O. A mode can be low because its atoms are heavy, so these shares needn't show which atom is held most loosely.", "A separate calculation of its harmonic spectrum, by frozen waves, found no imaginary mode at its own wavevectors.", "The remaining notes are on the crystal's structure and ground state.", "The ground state's band edges weren't searched for again with spin–orbit coupling, so its gap with that may be too wide.", "The crystal has moments on Ir, which has no U, and in our tests on such compounds so narrow a gap in r²SCAN+U was typically a seventh of HSE06's."]}, "run_times": {"this_property": ["Drawing of randomly displaced supercells: 3 s on 4 vCPUs (Intel Xeon).", "r²SCAN+U single point, 42 runs (spin-polarised): from 3.5 min (108 atoms, 18 k-points) to 15 min (180 atoms, 16 k-points) on 16 vCPUs (AMD EPYC), summing to 5.3 h.", "r²SCAN+U single point, 2 runs (180 atoms, 48 k-points, spin-polarised): 18 to 20 min each on 32 vCPUs (AMD EPYC).", "phono3py and FourPhonon, phonon Boltzmann transport with three-phonon scattering and randomly sampled four-phonon processes, after a fit of force constants to given forces (18 atoms, 405 three-phonon q-points): 3.0 min on 16 vCPUs (AMD EPYC).", "Together these used 106 vCPU-hours."]}}